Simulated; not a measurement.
{"material": "Two layers of CdI₂-type PbCl₂, antiparallel", "series": ["One layer on CdI₂-type PbCl₂, antiparallel, on a common lattice: the upper layer changes", "CdI₂-type PbCl₂ on one layer, antiparallel, on a common lattice: the lower layer changes", "Bilayers of one compound, octahedral (T), in which one layer is the mirror image of the other: the compound changes"], "method": "Plane-wave PAW DFT in VASP, with static nuclei and a dipole correction, for a free-standing stack. It's relaxed in r²SCAN+rVV10 at 380 eV and 9×9 k-points, and again in each of rev-vdW-DF2, optB86b-vdW and LDA, on that method's own lattice. The lattice is the lone layer's. HSE06-D3(BJ) gives single points on the r²SCAN+rVV10 structures, at 350 eV and 6×6 k-points. Levels are generalised Kohn–Sham ones, on the mesh and the lines of symmetry, or for HSE06 on its mesh and at the main method's edges and valleys. Spin–orbit coupling is left out unless it's named, and starts with spin were tried in r²SCAN+rVV10. Each layer's type of structure is assumed, and it may never have been made in that form. The whole upper layer is shifted along the cell's long diagonal, and at each shift only its mean place in the plane is held. Each stacking keeps its symmetry, which in the hollows is threefold. Barriers and stresses are read from a Fourier series through those energies and slopes. Real bilayers switch by moving their walls, so the barrier gives no coercive field. The FFT grids are set by hand, so that compared runs share them, and VASP warns wherever one is under its accurate size.", "definitions": "In the eclipsed stacking the facing anions lie over each other, and the hollow ones are a third and two thirds of the cell's long diagonal from it. A stacking's letters are its planes' sites from the bottom, with capitals for the anions and a space between layers. Two layers are parallel if the sites run the same way from the first plane of each to its second. The binding energy is against the layers alone on the same lattice, per area of one interface, and a spacing is between the facing planes of atoms. The potential's step is the electrostatic potential in the vacuum above less that below, and so is positive where the dipole points up. An electron's vacuum level is that much higher below than above. The polarisation is the dipole per area, which is ε₀ times the step. The moved electrons are those that cross the middle of a gap as the layers are put together.", "known_errors": ["Against measurements, r²SCAN+rVV10's mean absolute error, as a share of their mean, is 16% for the steps of BN's and four dichalcogenides' parallel stacks of 2 to 6 layers (chiefly Wang et al., arXiv:2108.07659, and Cao et al., arXiv:2407.20303; 14 values, mostly too low; 18% in changes between like cases, with 13 of 16 the right way; mark met); 2.8% for a BN bilayer's steps up to 1.7 GPa (arXiv:2609.30491; 5 values, mostly too high; 13% in changes between like cases, with 10 of 10 the right way; mark met); 6% for the splittings at K between the layers of WSe₂ (2 values; 36% in changes between like cases, with 1 of 1 the right way; mark met); 7% for bilayers' shear modes (10 values, mostly too low; 29% in changes between like cases, with 4 of 4 the right way; mark met); 6% for their breathing modes (7 values, mostly too low; 48% in changes between like cases, with 5 of 5 the right way; mark met); 51% for a shear wall's width in WS₂ (Weston et al., arXiv:1911.12664, who don't define it; 1 value, too high; mark missed); 0.3% for hexagonal layers' lattice constants, against their bulk crystals' (11 values, mostly too high; 2.2% in changes between like cases, with 53 of 53 the right way; mark met); 1.6% for the distances between layers' middles, against their bulk crystals' (13 values, mostly too high; 3.4% in changes between like cases, with 67 of 67 the right way; mark met). The marks are our own, and were set beforehand.", "Barriers and binding energies weren't checked against measurements. In an early sample of these bilayers, the bridge's energy differs from the RPA's by 6% (40 cases, and 30% at worst) in r²SCAN+rVV10, and by 77% (40 cases, mostly above, and 124% at worst) in HSE06-D3(BJ). Neither the RPA nor HSE06-D3(BJ) has its own spacings, on which that energy depends steeply.", "The LDA has no long-range dispersion. Its binding energies in an early sample of bilayers differ from r²SCAN+rVV10's by 34% (144 cases, mostly below, and 50% at worst).", "In an early sample, Quantum ESPRESSO differs from VASP by 7% (47 cases, mostly below, and at worst −9.9 against +1.9 mV) in the step, and 11% (56 cases, mostly below, and 18% at worst) in the bridge's energy. Each such percentage is the sum of the differences' sizes over the sum of the values'. A later case can differ by more than the sample's worst.", "A Janus layer's own step differs between the codes through Quantum ESPRESSO's potentials, which were made for PBE. In one MoSSe layer its step is 11% under VASP's with PseudoDojo's and 5% over with SG15's, while harder potentials move VASP's by under 2%.", "Band edges and gaps weren't checked against measurements. These methods' gaps, HSE06's included, are usually under a free layer's quasiparticle gap."], "layers_from_the_bottom": [{"layer": "CdI₂-type PbCl₂", "structure": "octahedral (T)", "r²SCAN+rVV10": {"own_lattice_constant_A": 4.302, "strain_percent": 0.0, "size_of_its_own_step_V": 0.0}}], "symmetry": "The two hollow stackings are each other's mirror images, with the same energy and opposite dipoles. So only the first is listed, and the bridge and the eclipsed stacking have no vertical dipole.", "lattice_constant_A": {"r²SCAN+rVV10": 4.302, "rev-vdW-DF2": 4.307, "optB86b-vdW": 4.286, "LDA": 4.221}, "binding_energy_in_the_lower_hollow_meV_per_A2": {"r²SCAN+rVV10": 10.67, "LDA": 7.96}, "stackings": {"first hollow": {"sites": "AbC AcB", "spacing_A": {"r²SCAN+rVV10": 2.674, "rev-vdW-DF2": 2.686, "optB86b-vdW": 2.683, "LDA": 2.498}, "potential's_step_mV": {"r²SCAN+rVV10": -99.8, "rev-vdW-DF2": -80.7, "optB86b-vdW": -75.9, "LDA": -113.2, "HSE06-D3(BJ)": -100.5}, "upward_force_left_on_the_upper_layer_eV_per_A_per_cell": {"HSE06-D3(BJ)": -0.022}, "electrons_moved_up_1e12_per_cm2": {"r²SCAN+rVV10": [1.87]}, "rise_of_the_mean_potential_at_the_atoms_between_the_layers_mV": {"r²SCAN+rVV10": -98.7, "rev-vdW-DF2": -81.4, "rev-vdW-DF2 with spin–orbit coupling": -78.6, "optB86b-vdW": -76.7, "LDA": -114.0, "HSE06": -98.4}, "shear_mode_of_rigid_layers_per_cm": {"r²SCAN+rVV10": 18.8, "rev-vdW-DF2": 17.7, "optB86b-vdW": 18.0, "LDA": 20.4}, "breathing_mode_of_rigid_layers_per_cm": {"r²SCAN+rVV10": 26.2, "rev-vdW-DF2": 25.2, "optB86b-vdW": 25.9, "LDA": 28.1}, "gap_eV": {"r²SCAN+rVV10": 3.357, "rev-vdW-DF2": 2.932, "rev-vdW-DF2 with spin–orbit coupling": 2.555, "optB86b-vdW": 2.999, "LDA": 2.674, "HSE06": 3.939}, "valence_and_conduction_edges_against_the_vacuum_above_eV": {"r²SCAN+rVV10": [-7.585, -4.228], "rev-vdW-DF2": [-7.509, -4.577], "rev-vdW-DF2 with spin–orbit coupling": [-7.493, -4.938], "optB86b-vdW": [-7.474, -4.475], "LDA": [-7.309, -4.635], "HSE06": [-7.988, -4.049]}, "their_places": {"r²SCAN+rVV10": ["K, with 2% and 98% on the layers from the bottom", "Γ, with 89% and 11% on the layers from the bottom"], "rev-vdW-DF2 with spin–orbit coupling": ["K, with 3% and 97% on the layers from the bottom", "Γ, with 84% and 16% on the layers from the bottom"], "HSE06": ["K, with 2% and 98% on the layers from the bottom", "Γ, with 88% and 12% on the layers from the bottom"]}}, "bridge": {"sites": "midway between the hollows", "energy_over_the_first_hollow_meV_per_cell": {"r²SCAN+rVV10": 28.38, "LDA": 28.94, "HSE06-D3(BJ)": 33.15}, "spacing_A": {"r²SCAN+rVV10": 2.915, "LDA": 2.75}, "upward_force_left_on_the_upper_layer_eV_per_A_per_cell": {"HSE06-D3(BJ)": -0.029}}, "eclipsed": {"sites": "AbC CbA", "energy_over_the_first_hollow_meV_per_cell": {"r²SCAN+rVV10": 93.48, "rev-vdW-DF2": 89.75, "optB86b-vdW": 99.41, "LDA": 81.57, "HSE06-D3(BJ)": 119.01}, "spacing_A": {"r²SCAN+rVV10": 3.69, "rev-vdW-DF2": 3.654, "optB86b-vdW": 3.623, "LDA": 3.514}, "upward_force_left_on_the_upper_layer_eV_per_A_per_cell": {"HSE06-D3(BJ)": -0.031}}}, "sliding_between_the_hollows": {"change_in_the_step_from_the_first_to_the_second_mV": {"r²SCAN+rVV10": 199.7, "rev-vdW-DF2": 161.5, "optB86b-vdW": 151.8, "LDA": 226.4, "HSE06-D3(BJ)": 201.1}, "half_the_change_in_polarisation_pC_per_m": {"r²SCAN+rVV10": 0.884, "rev-vdW-DF2": 0.715, "optB86b-vdW": 0.672, "LDA": 1.002, "HSE06-D3(BJ)": 0.89}, "methods_agree_on_that_change's_sign": "yes", "barrier_from_the_lower_hollow_meV_per_cell": {"r²SCAN+rVV10": 28.38, "LDA": 28.94}, "barrier_from_the_lower_hollow_meV_per_A2": {"r²SCAN+rVV10": 1.771, "LDA": 1.876}, "largest_shear_stress_out_of_the_lower_hollow_MPa": {"r²SCAN+rVV10": 374.0, "rev-vdW-DF2": 337.0, "optB86b-vdW": 356.0, "LDA": 411.0}}, "lone_wall_between_opposite_domains": {"model": "These are worked out from each method's sliding curve and the layer's stiffness, by the continuum Frenkel–Kontorova model of two flat sheets that share the strain, and not from a cell with a wall in it. A shear wall runs along the slip, and a tensile one across it. The width is the slip over its steepest gradient.", "layer's_C11_and_C12_N_per_m": {"r²SCAN+rVV10": [17.5, 4.6], "rev-vdW-DF2": [17.0, 4.2], "optB86b-vdW": [16.9, 4.4], "LDA": [16.8, 4.2]}, "shear_wall's_energy_eV_per_nm": {"r²SCAN+rVV10": 0.456, "rev-vdW-DF2": 0.433, "optB86b-vdW": 0.436, "LDA": 0.462}, "shear_wall's_width_nm": {"r²SCAN+rVV10": 1.87, "rev-vdW-DF2": 1.96, "optB86b-vdW": 1.88, "LDA": 1.77}, "tensile_wall's_energy_eV_per_nm": {"r²SCAN+rVV10": 0.75, "rev-vdW-DF2": 0.705, "optB86b-vdW": 0.716, "LDA": 0.754}, "tensile_wall's_width_nm": {"r²SCAN+rVV10": 3.08, "rev-vdW-DF2": 3.19, "optB86b-vdW": 3.08, "LDA": 2.88}}, "r²SCAN+rVV10_along_the_long_diagonal": {"shift_from_the_eclipsed_stacking_A": [0.0, 1.242, 2.484, 3.104, 3.725], "energy_meV_per_cell": [93.48, 69.37, 0.0, 17.38, 28.38], "spacing_A": [3.69, 3.343, 2.674, 2.812, 2.915], "potential's_step_mV": [0.0, -11.2, -99.8, -58.6, 0.0]}, "r²SCAN+rVV10_structure_in_the_first_hollow": {"cell_A": [[3.7253, -2.1508, 0.0], [3.7253, 2.1508, 0.0], [0.0, 0.0, 24.0]], "fractional_positions": {"Cl": "0.0000 0.0000 0.3185; 0.6667 0.6667 0.4444; 0.0000 0.0000 0.5558; 0.3333 0.3333 0.6814", "Pb": "0.3333 0.3333 0.3816; 0.6667 0.6667 0.6183"}}, "run_times": ["r²SCAN+rVV10 relaxation in VASP, 7 runs (3 to 6 atoms): 78 to 411 s each on 8 vCPUs (AMD EPYC, Intel Xeon).", "r²SCAN+rVV10 relaxation in VASP, 4 runs (6 atoms): 386 to 439 s each on 16 vCPUs (AMD EPYC).", "r²SCAN+rVV10 single point and bands in VASP (6 atoms): 188 s on 16 vCPUs (AMD EPYC).", "r²SCAN+rVV10 single points in VASP (6 atoms): 546 s on 8 vCPUs (AMD EPYC).", "rev-vdW-DF2 relaxation in VASP, 9 runs (3 to 6 atoms): 25 to 404 s each on 8 vCPUs (AMD EPYC, Intel Xeon).", "rev-vdW-DF2 single point and bands in VASP (6 atoms): 175 s on 8 vCPUs (AMD EPYC).", "rev-vdW-DF2 single point and bands with spin–orbit coupling in VASP (6 atoms): 330 s on 16 vCPUs (AMD EPYC).", "rev-vdW-DF2 single points in VASP (6 atoms): 354 s on 8 vCPUs (AMD EPYC).", "optB86b-vdW relaxation in VASP, 9 runs (3 to 6 atoms): 26 to 285 s each on 8 vCPUs (AMD EPYC, Intel Xeon).", "optB86b-vdW single point and bands in VASP (6 atoms): 115 s on 8 vCPUs (AMD EPYC).", "optB86b-vdW single points in VASP (6 atoms): 433 s on 8 vCPUs (AMD EPYC).", "LDA relaxation in VASP, 9 runs (3 to 6 atoms): 14 to 355 s each on 8 vCPUs (AMD EPYC, Intel Xeon).", "LDA single point and bands in VASP (6 atoms): 158 s on 8 vCPUs (AMD EPYC).", "LDA single points in VASP (6 atoms): 176 s on 8 vCPUs (AMD EPYC).", "HSE06-D3(BJ) single point in VASP, 3 runs (6 atoms): 380 to 474 s each on 32 vCPUs (AMD EPYC, Intel Xeon).", "r²SCAN+rVV10 single points with spin in VASP (6 atoms): 333 s on 8 vCPUs (AMD EPYC).", "r²SCAN+rVV10 single points of the layers, together and alone, in VASP (6 atoms): 263 s on 8 vCPUs (AMD EPYC)."]}